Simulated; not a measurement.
{"formula": "C6H8N2O", "space_group": "P2_1/c", "property": "effective masses", "method": {"name": "r²SCAN+rVV10 without spin–orbit coupling or phonons, as the bare bands' conductivity masses, averaged over each edge's carriers at 300 K", "program": "The DFT code and BoltzTraP2 26.3.1"}, "notes": ["A carrier's mass is the harmonic mean over directions.", "The distance to the next band is the least at one k-point, among the states within 0.1 eV of the edge.", "Values are capped at 50 mₑ. A heavier mass is only rough, and the interpolation's noise can make it far too light.", "Coordinates of k are in the reciprocal axes of the conventional cell.", "The remaining notes are on the crystal's structure and ground state.", "In a crystal of molecules, the gap in r²SCAN+rVV10 was typically 35 to 45% narrower than by G₀W₀ in our tests."], "structure": {"cell": {"a": 6.864, "b": 4.641, "c": 18.682, "beta": 93.49}, "sites": [["C", "4e", 0.0202, 0.1852, 0.3934], ["C", "4e", 0.0414, 0.1616, 0.8295], ["C", "4e", 0.2068, 0.2075, 0.7929], ["C", "4e", 0.3159, 0.5425, 0.8833], ["C", "4e", 0.3479, 0.0967, 0.3195], ["C", "4e", 0.4579, 0.7425, 0.4173], ["H", "4e", 0.0711, 0.512, 0.6895], ["H", "4e", 0.1364, 0.656, 0.017], ["H", "4e", 0.2257, 0.6055, 0.5823], ["H", "4e", 0.2265, 0.092, 0.7434], ["H", "4e", 0.2885, 0.0983, 0.6024], ["H", "4e", 0.3905, 0.5288, 0.4141], ["H", "4e", 0.4785, 0.0547, 0.2916], ["H", "4e", 0.4819, 0.7061, 0.9746], ["O", "4e", 0.3635, 0.2258, 0.1162], ["N", "4e", 0.148, 0.711, 0.0704], ["N", "4e", 0.1559, 0.4995, 0.9198]], "relaxed_in": "r²SCAN+rVV10", "starting_structure": "a measured one from the Crystallography Open Database"}, "values": {"electron_mass_mₑ": 3.8, "electron_masses_by_direction_mₑ": {"along b": 1.4, "at 3° from a": 21, "at 3° from the normal to the ab plane": "over 50"}, "electron_density_of_states_mass_mₑ": 6.9, "effective_density_of_conduction_states_at_300_K_per_cm3": 4.5e+20, "conduction_bottom_at": "near k = (0.18, 0, −0.14)", "distance_to_the_next_conduction_band_eV": 0.0, "hole_mass_mₑ": 5.1, "hole_masses_by_direction_mₑ": {"at 5° from a": 2.1, "at 5° from the normal to the ab plane": 12, "along b": 37}, "hole_density_of_states_mass_mₑ": 7.7, "effective_density_of_valence_states_at_300_K_per_cm3": 5.3e+20, "valence_top_at": "Γ", "distance_to_the_next_valence_band_eV": 0.0}, "ground_state": {"method": "r²SCAN+rVV10", "program": "dft", "energy_above_hull_meV_per_atom": 162, "magnetic_order": "none"}, "notes_on_the_results": {"notes": ["The conduction band comes within 0.02 eV of its bottom at Γ too.", "Electrons, whose edge lies at a point near k = (0.18, 0, −0.14): 1.39 mₑ along b, 21.2 at 3° from a and 76 at 3° from the normal to the ab plane, with a harmonic mean of 3.84. Their band comes within 0.02 eV of that edge at Γ, where the gap counts as direct. Their density-of-states mass, with all bands and valleys, is 6.86 mₑ. At the edge's own wavevector, the next band lies 0.02 eV higher. Among the states within 0.1 eV of the edge, that vertical distance falls to zero.", "The remaining notes are on the crystal's structure and ground state.", "Its volume ends 7% smaller than in the measured structure from which it began. The calculation leaves out thermal and zero-point expansion."], "on_the_method": {"known_error": "We have no test on crystals of molecules or on bands as narrow as its electrons' and holes', whose masses depend strongly on the functional, and whose real carriers often hop as small polarons."}}, "run_times": {"this_property": ["r²SCAN+rVV10 single point with band energies, 6 runs (68 atoms, 16 k-points): from 8 s (bands at 1 k-point) to 93 s (bands at 320 k-points) on 16 vCPUs, summing to 3.7 min.", "BoltzTraP2, band interpolation and Boltzmann transport (68 atoms, 8 bands, 461 irreducible k-points): 5 s on 4 vCPUs (AMD EPYC).", "Together these used 60 vCPU-minutes."]}}